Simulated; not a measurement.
{"formula": "Bi3AlO6", "space_group": "Cmc2_1", "property": "refractive index and optical absorption", "method": {"name": "r²SCAN by independent particles, moved to HSE06's gap, without excitons, local fields, phonons or spin–orbit coupling", "program": "dft", "known_error": "In our tests on 54 crystals with direct gaps over 1.2 eV, it missed the refractive index measured below the gap by 3% on average, while Abbe numbers were about a quarter too high, and absorption near the edge was often only half the measured."}, "notes": ["If p, d or f levels of Bi form a band edge, spin–orbit coupling mixes them, which can brighten a weak or forbidden transition, though not one that parity forbids.", "The onsets share the error of HSE06's gap. In our tests on 56 compounds of Tl, Pb or Bi, HSE06 without spin–orbit coupling missed the measured gap by 0.5 eV on average, and was usually too wide.", "Coordinates of k are in the reciprocal axes of the conventional cell.", "The remaining notes are on the crystal's structure and ground state.", "With spin–orbit coupling a gap in r²SCAN is usually too narrow, so it needn't be nearer the real one than the gap without."], "caution": "Some of these results are doubtful; see the notes after them.", "structure": {"cell": {"a": 9.378, "b": 11.701, "c": 5.452}, "sites": [["Bi", "4a", 0, 0.1037, 0], ["Bi", "8b", 0.1919, 0.385, -0.0128], ["Al", "4a", 0, 0.3031, 0.5457], ["O", "4a", 0, 0.2757, 0.2302], ["O", "4a", 0, 0.4387, 0.6909], ["O", "8b", 0.1574, 0.2461, 0.6876], ["O", "8b", 0.1538, 0.028, 0.2508]], "relaxed_in": "r²SCAN", "starting_structure": "a calculated one from the Alexandria database"}, "values": {"refractive_index_at_long_wavelengths": 2.31, "electronic_permittivity": 5.33, "refractive_index_at_589_nm": 2.41, "refractive_index_at_589_nm_by_polarisation": {"along a": 2.42, "along b": 2.39, "along c": 2.42}, "birefringence_at_long_wavelengths": 0.027, "birefringence_at_589_nm": 0.031, "abbe_number": 18, "onset_of_direct_absorption_at_1_per_μm_eV": 4.03, "onset_above_band_gap_eV": 0.33, "onset_of_direct_absorption_at_10_per_μm_eV": 4.16, "direct_absorption_at_589_nm_per_μm": 0, "efficiency_of_an_ideal_solar_cell_0.5_μm_thick_by_direct_absorption_percent": 0.0}, "ground_state": {"method": "r²SCAN", "program": "dft", "energy_above_hull_meV_per_atom": 84, "magnetic_order": "none"}, "notes_on_the_results": {"notes": ["Every transition is moved up by 0.67 eV, which makes the least direct gap 4.02 eV, as in HSE06. The band gap in HSE06 is 3.70 eV, and without phonons nothing is absorbed between the two.", "The transition across r²SCAN's least direct gap, at a point near k = (0, 0.01, 0.38), is weak: its Kane energy 2|p|²/m is 0.01 eV, as a mean over polarisations (0.00 along a, 0.00 along b and 0.04 along c). The first transition at that point whose mean Kane energy is 1 eV or more lies 0.44 eV higher.", "The polarisations' onsets lie close together: their spread, from where one reaches 1 per μm to where all do, is 0.02 eV.", "Up to 11 eV, the mean ε₂, smoothed, has peaks of 5.4 at 4.4 eV, 7.6 at 6.6 eV and 6.7 at 7.8 eV.", "Spin–orbit coupling, which is left out, narrows the least direct gap by 0.79 eV, and may move the onsets by as much. A solar cell's efficiency could be far from this one.", "The remaining notes are on the crystal's structure and ground state.", "Without spin–orbit coupling, a wide gap in r²SCAN of an oxide of Bi is typically within about 10% of the measured edge of absorption."]}, "run_times": {"this_property": ["HSE06 single point with band energies (20 atoms, 16 k-points, bands at 3 k-points): 57 s on 16 vCPUs (AMD EPYC).", "r²SCAN single point with independent-particle optics, 2 runs (20 atoms, 54 k-points): 28 s (1 k-point for the optics, 33 empty bands) and 7.8 min (63 empty bands) on 4 vCPUs (AMD EPYC).", "Together these used 48 vCPU-minutes."]}}